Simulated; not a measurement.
{"formula": "CsLiEu2O4", "space_group": "Cmcm", "property": "relaxed structure and formation energy", "method": {"name": "r²SCAN", "program": "dft", "known_error": "On oxides and halides in our tests, it missed measured formation enthalpies by 0.07 eV per atom and volumes by 1% on average. Its competing phases and elements may have used any of our builds. Put on one zero, their energies agreed within 0.13 meV per atom in nine of ten, but about one magnetic run in fifty ended in another state."}, "notes": ["A learned potential took the relaxation's first steps, and DFT finished it. No distortion of lower symmetry was looked for, except any that an order of spins or orbitals brings, so the crystal may be unstable against one.", "The hull is built from a list of measured and predicted phases of these elements, in the same method. Most of those were relaxed by a learned potential and then loosely by DFT, which in a few left the potential's cell as it was.", "A label such as O1 counts that element's sites, in the structure's order.", "Our list of phases has no other structure of this formula, so none was compared.", "r²SCAN can make the volume of a compound of divalent Eu 5% too small. It also binds trivalent Eu too weakly, by about 0.6 eV for each Eu atom beyond its usual error, in our test against measurement.", "r²SCAN can choose the wrong magnetic order in a metal."], "caution": "Some of these results are doubtful; see the notes after them.", "values": {"formation_energy_eV_per_atom": -2.588, "energy_above_hull_meV_per_atom": 0, "cohesive_energy_eV_per_atom": 4.84, "band_gap_eV": 0.0, "states_at_fermi_level_per_eV_per_atom": 0.08, "unenhanced_sommerfeld_coefficient_mJ_per_K2_per_mol_of_atoms": 0.19, "density_g_per_cm3": 6.58, "volume_Å3_per_atom": 16.03, "magnetic_order": "ferromagnetic", "kind_of_order_is_decided_in_this_method": true, "net_moment_μB_per_formula_unit": 12.0, "dimensions_of_bonding": 3, "is_polar": false, "nearest_neighbours_Å": {"Li–O": 1.97, "Eu–O": 2.29, "Cs–O": 3.08}, "neighbours": {"Cs": "8 O (2 at 3.08, 4 at 3.17 and 2 at 3.19 Å) [1 more O at 3.56 Å]", "Li": "4 O (2 at 1.97 and 2 at 1.99 Å) [LiO₄, with angles of 100, 128 and 132°]", "Eu": "6 O at 2.29 to 2.51 Å [EuO₆ octahedron, angles 78 to 103°]", "O1": "4 Eu at 2.51 Å and 2 Cs at 3.19 Å", "O2": "2 Li at 1.99 Å (128° apart), 2 Eu at 2.31 Å and 2 Cs at 3.08 Å", "O3": "1 Li at 1.97 Å, 3 Eu (2 at 2.29 and 1 at 2.34 Å) and 2 Cs at 3.17 Å"}, "shortest_distances_of_other_pairs_Å": {"Li–Eu": 2.96, "Cs–Li": 3.22, "Eu–Eu": 3.51, "Cs–Cs": 3.58, "Li–Li": 3.58, "Cs–Eu": 3.96}, "lowest_mixture_of_other_formulas": [{"formula": "CsEuO2", "space_group": "P6_3/mmc", "share_of_atoms": 0.5, "formation_energy_eV_per_atom": -2.463, "structure_is_by_analogy": true}, {"formula": "Eu2O3", "space_group": "Ia-3", "share_of_atoms": 0.312, "formation_energy_eV_per_atom": -3.137}, {"formula": "Li2O", "space_group": "Fm-3m", "share_of_atoms": 0.188, "formation_energy_eV_per_atom": -1.982, "structure_is_from": "the Materials Project"}], "energy_above_that_mixture_meV_per_atom": -4}, "structure": {"cell": {"a": 3.582, "b": 12.13, "c": 11.806}, "sites": [["Cs", "4c", 0, 0.1002, 0.25], ["Li", "4c", 0, 0.8212, 0.25], ["Eu", "8f", 0, 0.3663, 0.0563], ["O", "4a", 0, 0, 0], ["O", "4c", 0, 0.3935, 0.25], ["O", "8f", 0, 0.2443, 0.5971]], "relaxed_in": "r²SCAN", "before_relaxation": {"source": "a guess, made by putting other elements into another crystal's structure, and relaxing or resizing it with learned potentials", "space_group": "Cmcm", "cell": {"a": 3.577, "b": 12.125, "c": 11.818}, "sites": [["Cs", "4c", 0, 0.0976, 0.25], ["Li", "4c", 0, 0.8167, 0.25], ["Eu", "8f", 0, 0.3657, 0.0566], ["O", "4a", 0, 0, 0], ["O", "4c", 0, 0.3882, 0.25], ["O", "8f", 0, 0.2466, 0.5974]]}}, "notes_on_the_results": {"notes": ["The states at the Fermi level are averaged over about 0.1 eV. Its bands overlap so little that this average may be what gives it most of them, so they and the Sommerfeld coefficient are only rough.", "Through its 4 O, Li shares edges with 4 Eu, and corners with 2 Li (Li–O–Li 128°) and 2 Eu. Through its 6 O, Eu shares edges with 2 Li and 5 Eu, and corners with 1 Li and 3 Eu (Eu–O–Eu 164 to 180°). That count leaves out Cs.", "The formation energy is relative to bcc Cs, bcc Li, distorted bcc Eu (antiferromagnetic in r²SCAN) and O₂ molecules.", "The relaxed crystal is itself among the listed phases, one built by analogy with a form of CsLiLa₂O₄.", "Its Eu has a moment of about 6 μB, which marks it as trivalent, or nearly so. The real trivalent ion has no moment in its ground state, since its orbital moment, which is left out here, cancels its spin. r²SCAN also puts its one empty majority-spin 4f level at or just above the Fermi level, which closes any real gap or makes it far too narrow.", "Any gap is under 0.05 eV, as the valence and conduction bands touch or nearly do. They are at most 0.03 eV apart. r²SCAN puts europium's filled 4f states too high, which often closes a gap, and then makes its magnetic order unreliable. In that functional the crystal's electrons nearly fill whole bands, so the real one may well be a semiconductor."]}, "run_times": {"relaxation_and_ground_state": ["The learned potential PET-OMat, first guess at the structure, which DFT may not use (16 atoms): 8 s on 4 vCPUs (AMD EPYC).", "r²SCAN single point, 4 runs (16 atoms, spin-polarised): from 36 s (48 k-points) to 67 s (108 k-points, light settings) on 4 vCPUs (Intel Xeon), summing to 3.5 min.", "r²SCAN single point, 14 runs (spin-polarised): from 6 s (16 atoms, 108 k-points, light settings) to 38 s (16 atoms, 144 k-points, light settings) on 16 vCPUs, summing to 5.4 min.", "r²SCAN relaxation (16 atoms, 180 k-points, spin-polarised, 5 steps): 52 s on 16 vCPUs (Intel Xeon).", "r²SCAN single point with band energies, 3 runs (16 atoms, 432 k-points, spin-polarised): from 32 s (bands at 25 k-points) to 57 s (bands at 4 k-points) on 16 vCPUs (Intel Xeon), summing to 2.2 min.", "Together these used 2.5 vCPU-hours."]}}